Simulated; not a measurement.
{"formula": "EuPt4B", "space_group": "P6/mmm", "property": "shifts of the vibrations at Γ with pressure", "method": {"name": "harmonic modes at Γ, from force constants by displacements in r²SCAN, in cells with 2% less and more volume, with the shape and atoms relaxed, in the same magnetic order", "program": "The DFT code, with our own scripts for the modes and their slopes", "known_error": "In our only test on a metal, Sb, the slope was nearly twice the measured one, while in 14 insulators without moments, half of 62 measured slopes, all under 10 cm⁻¹ per GPa, were met within 0.4."}, "notes": ["A Grüneisen parameter is −d ln ν/d ln V, and a slope is that times the frequency over the bulk modulus, both at zero pressure and 0 K.", "A line whose frequency is imaginary or zero is given no shift.", "Under 50 cm⁻¹ neither a Grüneisen parameter nor a slope counts as a value, since a small error in the forces can change them much.", "In our tests, two codes' Grüneisen parameters differed by up to 0.15 for lines above 170 cm⁻¹, and mostly by up to 0.4 for those from 90 to 150, and none under 90 was compared. For a line near 90 cm⁻¹ that pressure softens fast, they were −5.9 and −4.4.", "A negative frequency is an imaginary one.", "The k-points can move a metal's low modes far: in our tests a denser mesh raised one by half in one metal, and made a large imaginary one real in another.", "The values leave out spin–orbit coupling.", "The remaining notes are on the crystal's structure and ground state.", "r²SCAN puts Eu's filled 4f levels too high, which narrows the gap of a compound of divalent Eu or closes it, and its volume can be 5% too small. It also binds trivalent Eu too weakly, by about 0.6 eV for each Eu atom beyond its usual error, in our test against measurement.", "r²SCAN can choose the wrong magnetic order in a metal."], "caution": "Some of these results are doubtful; see the notes after them.", "structure": {"cell": {"a": 5.49, "c": 7.579}, "sites": [["Eu", "1a", 0, 0, 0], ["Eu", "1b", 0, 0, 0.5], ["Pt", "2c", "1/3", "2/3", 0], ["Pt", "6i", 0.5, 0, 0.301], ["B", "2d", "1/3", "2/3", 0.5]], "relaxed_in": "r²SCAN", "starting_structure": "a measured one from the Crystallography Open Database"}, "values": {"highest_mode_slope_cm-1_per_GPa": null, "highest_mode_gruneisen_parameter": null, "least_gruneisen_parameter_of_modes_from_50_cm-1": null, "modes": [{"frequency_cm-1": -688, "symmetry": "B2g", "allowed_in": "neither Raman nor infrared", "gruneisen_parameter": null, "slope_cm-1_per_GPa": null, "kinetic_energy_and_motion": "Pt 100%"}, {"frequency_cm-1": 31, "symmetry": "E2g", "allowed_in": "Raman", "gruneisen_parameter": null, "slope_cm-1_per_GPa": null, "kinetic_energy_and_motion": "Pt 99%"}, {"frequency_cm-1": 53, "symmetry": "E1u", "allowed_in": "infrared", "gruneisen_parameter": null, "slope_cm-1_per_GPa": null, "kinetic_energy_and_motion": "Pt 62%, Eu 38%"}, {"frequency_cm-1": 63, "symmetry": "E1g", "allowed_in": "Raman", "gruneisen_parameter": null, "slope_cm-1_per_GPa": null, "kinetic_energy_and_motion": "Pt 100%"}, {"frequency_cm-1": 67, "symmetry": "A2u", "allowed_in": "infrared", "gruneisen_parameter": null, "slope_cm-1_per_GPa": null, "kinetic_energy_and_motion": "Eu 86%"}, {"frequency_cm-1": 77, "symmetry": "B1u", "allowed_in": "neither Raman nor infrared", "gruneisen_parameter": null, "slope_cm-1_per_GPa": null, "kinetic_energy_and_motion": "Pt 100%"}, {"frequency_cm-1": 95, "symmetry": "E1u", "allowed_in": "infrared", "gruneisen_parameter": null, "slope_cm-1_per_GPa": null, "kinetic_energy_and_motion": "Eu 58%, Pt 42%"}, {"frequency_cm-1": 99, "symmetry": "E2u", "allowed_in": "neither Raman nor infrared", "gruneisen_parameter": null, "slope_cm-1_per_GPa": null, "kinetic_energy_and_motion": "Pt 100%"}, {"frequency_cm-1": 112, "symmetry": "E1u", "allowed_in": "infrared", "gruneisen_parameter": null, "slope_cm-1_per_GPa": null, "kinetic_energy_and_motion": "Eu 79%, Pt 21%"}, {"frequency_cm-1": 116, "symmetry": "A2u", "allowed_in": "infrared", "gruneisen_parameter": null, "slope_cm-1_per_GPa": null, "kinetic_energy_and_motion": "Eu 98%"}, {"frequency_cm-1": 125, "symmetry": "E2g", "allowed_in": "Raman", "gruneisen_parameter": null, "slope_cm-1_per_GPa": null, "kinetic_energy_and_motion": "Pt 99%"}, {"frequency_cm-1": 139, "symmetry": "B1g", "allowed_in": "neither Raman nor infrared", "gruneisen_parameter": null, "slope_cm-1_per_GPa": null, "kinetic_energy_and_motion": "Pt 99%"}, {"frequency_cm-1": 144, "symmetry": "A1g", "allowed_in": "Raman", "gruneisen_parameter": null, "slope_cm-1_per_GPa": null, "kinetic_energy_and_motion": "Pt 100%"}, {"frequency_cm-1": 153, "symmetry": "E1u", "allowed_in": "infrared", "gruneisen_parameter": null, "slope_cm-1_per_GPa": null, "kinetic_energy_and_motion": "Pt 89%"}, {"frequency_cm-1": 154, "symmetry": "E1g", "allowed_in": "Raman", "gruneisen_parameter": null, "slope_cm-1_per_GPa": null, "kinetic_energy_and_motion": "Pt 100%"}, {"frequency_cm-1": 169, "symmetry": "A2u", "allowed_in": "infrared", "gruneisen_parameter": null, "slope_cm-1_per_GPa": null, "kinetic_energy_and_motion": "Pt 100%"}, {"frequency_cm-1": 189, "symmetry": "B1g", "allowed_in": "neither Raman nor infrared", "gruneisen_parameter": null, "slope_cm-1_per_GPa": null, "kinetic_energy_and_motion": "Pt 96%"}, {"frequency_cm-1": 218, "symmetry": "B2u", "allowed_in": "neither Raman nor infrared", "gruneisen_parameter": null, "slope_cm-1_per_GPa": null, "kinetic_energy_and_motion": "Pt 100%"}, {"frequency_cm-1": 400, "symmetry": "E1u", "allowed_in": "infrared", "gruneisen_parameter": null, "slope_cm-1_per_GPa": null, "kinetic_energy_and_motion": "B 97%; stretches Pt–B"}, {"frequency_cm-1": 494, "symmetry": "E2g", "allowed_in": "Raman", "gruneisen_parameter": null, "slope_cm-1_per_GPa": null, "kinetic_energy_and_motion": "B 98%; stretches Pt–B"}, {"frequency_cm-1": 532, "symmetry": "B1g", "allowed_in": "neither Raman nor infrared", "gruneisen_parameter": null, "slope_cm-1_per_GPa": null, "kinetic_energy_and_motion": "B 95%; stretches Pt–B"}, {"frequency_cm-1": 579, "symmetry": "A2u", "allowed_in": "infrared", "gruneisen_parameter": null, "slope_cm-1_per_GPa": null, "kinetic_energy_and_motion": "B 98%; stretches Pt–B"}], "bulk_modulus_GPa": 182, "percent_change_of_axes_for_1_percent_of_volume": {"a": 0.37, "c": 0.26}}, "ground_state": {"method": "r²SCAN", "program": "dft", "energy_above_hull_meV_per_atom": 0, "magnetic_order": "ferromagnetic", "kind_of_order_is_decided_in_this_method": false}, "notes_on_the_results": {"notes": ["In frozen waves, with the same functional and other k-points, the mode nearest to the one at 688i cm⁻¹ lies at 30, so that frequency is doubtful.", "If it's really a metal, free electrons largely hide the infrared lines.", "Unless it comes from the unevenness of this run's forces, an imaginary frequency means that in r²SCAN the crystal would distort along that vibration. Moving the atoms along the vibration at 688i cm⁻¹ would lower the space group to P-31m.", "No shift counts as a value, since the structure comes out unstable.", "In at least one of the cells the forces are far from proportional to the displacements, so these figures are rough.", "Its harmonic spectrum, by frozen waves, leaves it unsettled whether any mode is imaginary. The lowest came out at 14i cm⁻¹ at M. r²SCAN can invent an imaginary mode in a magnetic metal: in our test it gave a stable ferromagnet (hcp Co) a large one, in two programs.", "The remaining notes are on the crystal's structure and ground state.", "The magnetic order is undecided, since the lowest states are too close to rank with confidence."]}, "run_times": {"this_property": ["r²SCAN relaxation in a fixed cell, 5 runs (12 atoms, 567 k-points, spin-polarised): from 43 s (1 step) to 98 s (3 steps) on 16 vCPUs (AMD EPYC), summing to 5.9 min.", "r²SCAN finite-difference Γ-point phonons with their ground state, 3 runs (12 atoms, 567 k-points, spin-polarised): 63 min to 3.3 h each on 16 vCPUs, summing to 6.6 h.", "Together these used 108 vCPU-hours."]}}